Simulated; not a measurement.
{"formula": "ScTaFeCo", "space_group": "P4mm", "property": "magnetic ground state among collinear orders", "method": {"name": "r²SCAN", "program": "dft", "known_error": "On metals of V to Ni other than oxides and halides in our tests, it told rightly whether a magnet has a net moment or is an antiferromagnet in 82 of 96, made strong magnets' net moments 14% too large on average, and gave moments to 13 of 22 that have no magnetic order. Its competing phases and elements may have used any of our builds. Put on one zero, their energies agreed within 0.13 meV per atom in nine of ten, but about one magnetic run in fifty ended in another state."}, "notes": ["The moments are spins alone, and a site's is that within a sphere whose radius is about 0.4 of its atom's shortest bond.", "The values with spin–orbit coupling rest on a further run, with no atom moved and the spins started along c. All the others leave it out.", "r²SCAN puts the magnetic metals Cr, Fe and Co too low in energy beside many of their compounds, so one that has been made can seem unstable, most of all where that element is among its competing phases.", "Plain r²SCAN's moments in the antiferromagnetic metals that we tested were about right where the measured ones are large, but 1 to 2 μB too high where those are about 2 μB or less. Plain r²SCAN also gives moments, small or large, to many metals that have no magnetic order."], "caution": "Some of these results are doubtful; see the notes after them.", "values": {"magnetic_order": "antiferromagnetic", "kind_of_order_is_decided_in_this_method": true, "net_moment_μB_per_formula_unit": 0.0, "site_moments_μB": {"Sc": [0.24, -0.24], "Ta": [0.11, -0.11], "Fe": [1.41, -1.41], "Co": [1.38, -1.38]}, "with_spin_orbit": {"sizes_of_spin_moments_μB": {"Sc": 0.24, "Fe": 1.41, "Co": 1.37}}, "without_it_on_the_same_k_points": {"sizes_of_spin_moments_μB": {"Sc": 0.24, "Fe": 1.41, "Co": 1.37}}, "list_of_orders": [{"order": "the ground state's order (spins opposed in all of the Co–Fe pairs at 2.87 Å, none of the Fe–Fe pairs at 3.08 Å and none of the Co–Fe pairs at 3.44 Å)", "energy_meV_per_magnetic_atom": -2.1}, {"order": "parallel spins", "energy_meV_per_magnetic_atom": 0}, {"order": "spins opposed in none of the Co–Fe pairs at 2.87 Å, half of the Fe–Fe pairs at 3.08 Å and none of the Co–Fe pairs at 3.44 Å", "energy_meV_per_magnetic_atom": 15.2}, {"order": "Co opposed to Fe (spins opposed in all of the Co–Fe pairs at 2.87 Å, none of the Fe–Fe pairs at 3.08 Å and all of the Co–Fe pairs at 3.44 Å)", "energy_meV_per_magnetic_atom": 44}]}, "structure": {"cell": {"a": 3.077, "c": 6.367}, "sites": [["Sc", "1a", 0, 0, 0], ["Ta", "1a", 0, 0, 0.4935], ["Fe", "1b", 0.5, 0.5, 0.2791], ["Co", "1b", 0.5, 0.5, 0.726]], "relaxed_in": "r²SCAN", "starting_structure": "a calculated one from the Alexandria database"}, "ground_state": {"method": "r²SCAN", "program": "dft", "energy_above_hull_meV_per_atom": 68}, "notes_on_the_results": {"notes": ["By their coarse meshes of k-points, the list's energies can be several meV off.", "Spins are opposed in all of the Co–Fe pairs at 2.85 Å and in none of the Co–Co pairs at 3.08 Å. The spins form (001) layers 2.9 to 3.5 Å apart, two up and two down.", "This is the lowest state found from 18 collinear starts. The list's distances and energies, per Fe or Co atom, are from rougher runs with fewer k-points, on the structure relaxed from parallel spins. With the two compared states relaxed and with the full k-points, this state lies 5.6 meV per Fe or Co atom below parallel spins. The list leaves out further states, from +45 up."]}}